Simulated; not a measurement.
{"formula": "MgAg", "space_group": "Pm-3m", "property": "the elastic constants, and the bulk, shear and Young's moduli", "method": {"name": "small strains, starting from the crystal as relaxed in r²SCAN+D3", "program": "our DFT code", "run_in": "r²SCAN+D3", "as_run": ["Our DFT code strained the relaxed crystal, in r²SCAN+D3."], "in_general": "The cell is strained slightly along each independent direction, its atoms are relaxed, and the elastic constants are read from the stresses, in the ground state's own method and magnetic order. The moduli are Hill's means for a dense polycrystal at 0 K. They say how a perfect crystal gives at first, and nothing of when it yields or breaks. Our DFT code, VASP or ABINIT gives the forces and stresses, and our own scripts fit the constants to them. Outside our DFT code they also relax the atoms, and they correct VASP's stress for its cutoff."}, "notes": ["Our DFT code strained the relaxed crystal, in r²SCAN+D3."], "caution": "Some of these results are doubtful; see the notes after them.", "values": {"bulk_modulus_in_GPa": 76, "shear_modulus_in_GPa": 35, "Young's_modulus_in_GPa": 91}, "structure": {"cell": {"a": 3.274}, "sites": [["Mg", "1a", 0, 0, 0], ["Ag", "1b", 0.5, 0.5, 0.5]], "relaxed_in": "r²SCAN+D3", "starting_structure": "a measured one from the Crystallography Open Database"}, "notes_on_the_results": {"notes": ["Elastic constants in GPa (atoms relaxed under strains of about 2%): C₁₁ = 97.0, C₁₂ = 65.9, C₄₄ = 59.6.", "A polycrystal, by Hill's mean: bulk modulus 76.3 GPa, shear modulus 35.0 GPa, Young's modulus 91.1 GPa, Poisson's ratio 0.30. The crystal is so anisotropic that the mean is only a rough guide, since Reuss's and Voigt's bounds put the shear modulus between 28.0 and 42.0 GPa."]}, "run_times": {"this_calculation": ["Our DFT code, r²SCAN+D3 relaxation in a fixed cell for the elastic constants, 2 runs (2 atoms, 25×25×25 k-mesh, 1 step): 13 to 14 s each on 16 vCPUs (Intel Xeon)."]}}